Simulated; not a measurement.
{"series": "Ions by the loss of Me from PbMeₙ, in the gas", "what_changes": "the number of Me ligands, n", "about": "These values are gathered from the members' own records, and the series may have further members that aren't given here. A pair of members is compared in the methods that have both. The methods disagree on it if two put it in opposite orders, each by more than any stated margin, and it's otherwise too close to tell if one is within that margin. Signs are counted likewise. A percentage is null where the mean size is within the margin. Agreement between methods doesn't show that they're right.", "quantities": [{"quantity": "the threshold at 0 K of dissociative attachment, with the electron on what is lost, in eV", "methods_and_checks": ["A threshold is the least energy that an electron has to bring for the parts at rest, with no barrier or resonance calculated, and a negative one means that the step gives out energy. Single points in PySCF, in a triple-zeta basis with diffuse functions (quadruple zeta for CCSD(T)), on ωB97X-D3(BJ) structures, with a shared spin–orbit shift and, unless the value is vertical, zero-point energy. A member may never have been made. Each ion has the lowest form that any start reached. Other isomers weren't searched for, and may lie lower. Thresholds of attachment aren't checked against measurements."], "members": [{"member": "e⁻ + PbMe → Pb + CH3⁻", "note": "One determinant may give only part of the spin–orbit lowering of the free Pb, so thresholds that produce it may be too high.", "ωB97M-V": 1.57, "PBE0-D3(BJ)": 1.66, "r²SCAN-D4": 1.58, "B2GP-PLYP-D3(BJ)": 1.63, "CCSD(T)": 1.53}, {"member": "e⁻ + PbMe2 → PbMe + CH3⁻", "ωB97M-V": 1.83, "PBE0-D3(BJ)": 1.91, "r²SCAN-D4": 1.82, "B2GP-PLYP-D3(BJ)": 1.89, "CCSD(T)": 1.83}, {"member": "e⁻ + PbMe4 → PbMe3 + CH3⁻", "ωB97M-V": 2.42, "PBE0-D3(BJ)": 2.44, "r²SCAN-D4": 2.27, "B2GP-PLYP-D3(BJ)": 2.43, "CCSD(T)": 2.42}], "agreement": {"margin": 0.05, "all methods": {"on_each_member's_sign": {"agree": 3, "disagree": 0}, "on_each_pair's_order": {"agree": 3, "disagree": 0}}, "PBE0-D3(BJ) against ωB97M-V": {"on_each_member's_sign": {"agree": 3, "disagree": 0}, "on_each_pair's_order": {"agree": 3, "disagree": 0}, "mean_difference": 0.0633, "mean_absolute_difference_as_percent_of_the_mean_size": 3.3, "mean_absolute_difference_in_changes_between_members_as_percent_of_their_mean_size": 8.2}, "r²SCAN-D4 against ωB97M-V": {"on_each_member's_sign": {"agree": 3, "disagree": 0}, "on_each_pair's_order": {"agree": 3, "disagree": 0}, "mean_difference": -0.05, "mean_absolute_difference_as_percent_of_the_mean_size": 2.9, "mean_absolute_difference_in_changes_between_members_as_percent_of_their_mean_size": 18.8}, "B2GP-PLYP-D3(BJ) against ωB97M-V": {"on_each_member's_sign": {"agree": 3, "disagree": 0}, "on_each_pair's_order": {"agree": 3, "disagree": 0}, "mean_difference": 0.0433, "mean_absolute_difference_as_percent_of_the_mean_size": 2.2, "mean_absolute_difference_in_changes_between_members_as_percent_of_their_mean_size": 5.9}, "CCSD(T) against ωB97M-V": {"on_each_member's_sign": {"agree": 3, "disagree": 0}, "on_each_pair's_order": {"agree": 3, "disagree": 0}, "mean_difference": -0.0133, "mean_absolute_difference_as_percent_of_the_mean_size": 0.7, "mean_absolute_difference_in_changes_between_members_as_percent_of_their_mean_size": 4.7}}}, {"quantity": "the threshold at 0 K of dissociative ionisation, in eV", "methods_and_checks": ["A threshold is the least energy that an electron has to bring for the parts at rest, with no barrier or resonance calculated, and a negative one means that the step gives out energy. Single points in PySCF, in a triple-zeta basis with diffuse functions (quadruple zeta for CCSD(T)), on ωB97X-D3(BJ) structures, with a shared spin–orbit shift and, unless the value is vertical, zero-point energy. A member may never have been made. Each ion has the lowest form that any start reached. Other isomers weren't searched for, and may lie lower. The check that follows covers only the members that are marked as within it. On 16 measured thresholds of dissociative ionisation (of halomethanes, three hydrides and three carbonyls), ωB97M-V is off by a mean of 0.25 eV (2.1%), which passes the limit of 3% that was set beforehand, as do its trends."], "members": [{"member": "e⁻ + PbMe → Pb⁺ + CH3 + 2 e⁻", "ωB97M-V": 8.55, "PBE0-D3(BJ)": 8.61, "r²SCAN-D4": 8.56, "B2GP-PLYP-D3(BJ)": 8.52, "CCSD(T)": 8.57}, {"member": "e⁻ + PbMe2 → PbMe⁺ + CH3 + 2 e⁻", "ωB97M-V": 8.62, "PBE0-D3(BJ)": 8.6, "r²SCAN-D4": 8.54, "B2GP-PLYP-D3(BJ)": 8.57, "CCSD(T)": 8.64}], "agreement": {"margin": 0.05, "all methods": {"on_each_member's_sign": {"agree": 2, "disagree": 0}, "on_each_pair's_order": {"agree": 0, "disagree": 0, "too_close_to_tell": 1}}, "PBE0-D3(BJ) against ωB97M-V": {"on_each_member's_sign": {"agree": 2, "disagree": 0}, "on_each_pair's_order": {"agree": 0, "disagree": 0, "too_close_to_tell": 1}, "mean_difference": 0.02, "mean_absolute_difference_as_percent_of_the_mean_size": 0.5, "mean_absolute_difference_in_changes_between_members_as_percent_of_their_mean_size": 114.3}, "r²SCAN-D4 against ωB97M-V": {"on_each_member's_sign": {"agree": 2, "disagree": 0}, "on_each_pair's_order": {"agree": 0, "disagree": 0, "too_close_to_tell": 1}, "mean_difference": -0.035, "mean_absolute_difference_as_percent_of_the_mean_size": 0.5, "mean_absolute_difference_in_changes_between_members_as_percent_of_their_mean_size": 128.6}, "B2GP-PLYP-D3(BJ) against ωB97M-V": {"on_each_member's_sign": {"agree": 2, "disagree": 0}, "on_each_pair's_order": {"agree": 0, "disagree": 0, "too_close_to_tell": 1}, "mean_difference": -0.04, "mean_absolute_difference_as_percent_of_the_mean_size": 0.5, "mean_absolute_difference_in_changes_between_members_as_percent_of_their_mean_size": 28.6}, "CCSD(T) against ωB97M-V": {"on_each_member's_sign": {"agree": 2, "disagree": 0}, "on_each_pair's_order": {"agree": 1, "disagree": 0}, "mean_difference": 0.02, "mean_absolute_difference_as_percent_of_the_mean_size": 0.2, "mean_absolute_difference_in_changes_between_members_as_percent_of_their_mean_size": 0.0}}}, {"quantity": "the threshold at 0 K of dissociative attachment, with the electron on what remains, in eV", "methods_and_checks": ["A threshold is the least energy that an electron has to bring for the parts at rest, with no barrier or resonance calculated, and a negative one means that the step gives out energy. Single points in PySCF, in a triple-zeta basis with diffuse functions (quadruple zeta for CCSD(T)), on ωB97X-D3(BJ) structures, with a shared spin–orbit shift and, unless the value is vertical, zero-point energy. A member may never have been made. Each ion has the lowest form that any start reached. Other isomers weren't searched for, and may lie lower. Thresholds of attachment aren't checked against measurements."], "members": [{"member": "e⁻ + PbMe → Pb⁻ + CH3", "ωB97M-V": 1.21, "PBE0-D3(BJ)": 1.04, "r²SCAN-D4": 0.79, "B2GP-PLYP-D3(BJ)": 1.14, "CCSD(T)": 1.04}, {"member": "e⁻ + PbMe2 → PbMe⁻ + CH3", "ωB97M-V": 1.31, "PBE0-D3(BJ)": 1.16, "r²SCAN-D4": 0.91, "B2GP-PLYP-D3(BJ)": 1.23, "CCSD(T)": 1.21}], "agreement": {"margin": 0.05, "all methods": {"on_each_member's_sign": {"agree": 2, "disagree": 0}, "on_each_pair's_order": {"agree": 1, "disagree": 0}}, "PBE0-D3(BJ) against ωB97M-V": {"on_each_member's_sign": {"agree": 2, "disagree": 0}, "on_each_pair's_order": {"agree": 1, "disagree": 0}, "mean_difference": -0.16, "mean_absolute_difference_as_percent_of_the_mean_size": 12.7, "mean_absolute_difference_in_changes_between_members_as_percent_of_their_mean_size": 20.0}, "r²SCAN-D4 against ωB97M-V": {"on_each_member's_sign": {"agree": 2, "disagree": 0}, "on_each_pair's_order": {"agree": 1, "disagree": 0}, "mean_difference": -0.41, "mean_absolute_difference_as_percent_of_the_mean_size": 32.5, "mean_absolute_difference_in_changes_between_members_as_percent_of_their_mean_size": 20.0}, "B2GP-PLYP-D3(BJ) against ωB97M-V": {"on_each_member's_sign": {"agree": 2, "disagree": 0}, "on_each_pair's_order": {"agree": 1, "disagree": 0}, "mean_difference": -0.075, "mean_absolute_difference_as_percent_of_the_mean_size": 6.0, "mean_absolute_difference_in_changes_between_members_as_percent_of_their_mean_size": 10.0}, "CCSD(T) against ωB97M-V": {"on_each_member's_sign": {"agree": 2, "disagree": 0}, "on_each_pair's_order": {"agree": 1, "disagree": 0}, "mean_difference": -0.135, "mean_absolute_difference_as_percent_of_the_mean_size": 10.7, "mean_absolute_difference_in_changes_between_members_as_percent_of_their_mean_size": 70.0}}}]}